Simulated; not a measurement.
{"formula": "Am2O3", "space_group": "P-3m1", "property": "altermagnetism and spin splitting", "method": {"name": "r²SCAN", "program": "dft", "known_error": "Its classing of a given order agreed with a second analysis for all 137 antiferromagnets in our tests, so it is as sure as the calculated order and structure."}, "notes": ["The values leave out spin–orbit coupling.", "The remaining notes are on the crystal's structure and ground state.", "Nearly all the compounds of Am from which the hull is built are copies of like elements' compounds, so a missing competing phase is likelier than usual.", "A partly filled 5f shell has several states in r²SCAN, and a calculation can end in one that is up to 0.1 eV per atom above the lowest, with another gap and another ranking of the magnetic orders. In our tests against measurement, r²SCAN bound trivalent americium too weakly, by about 0.8 eV for each Am atom, and tetravalent by 0.4. So it can make americium divalent where it really isn't.", "The moments on americium are the spins alone, without the orbital moment. In trivalent americium, the usual kind, the orbital moment cancels the spin, so americium may really have no moment.", "r²SCAN puts the filled 5f levels of americium too high and the empty ones too low, so the real gap may be much wider than r²SCAN's, as it was by 1.5 to 2 eV in our tests of three dioxides.", "r²SCAN can choose the wrong magnetic order, or give one to a crystal that really has none."], "caution": "The crystal's structure or ground state is in some doubt; see the notes after the results.", "values": {"is_altermagnet": false, "largest_spin_moment_within_a_sphere_μB": 5.37}, "structure": {"cell": {"a": 3.828, "c": 5.821}, "sites": [["Am", "2d", "1/3", "2/3", 0.2408], ["O", "1a", 0, 0, 0], ["O", "2d", "1/3", "2/3", 0.6487]], "relaxed_in": "r²SCAN", "starting_structure": "a guess, made by putting other elements into another crystal's structure, with its cell estimated from like compounds, by learned potentials and a fit to DFT's volumes"}, "ground_state": {"method": "r²SCAN", "program": "dft", "energy_above_hull_meV_per_atom": 26, "magnetic_order": "antiferromagnetic"}, "notes_on_the_results": {"notes": ["In the calculated order, spins are parallel out to 3.57 Å, and opposed in all of the Am–Am pairs at 3.74 Å and in none at 3.83 Å. The real crystal's pattern can be another.", "It isn't an altermagnet, since a translation takes one spin's atoms to the other's, which makes the two spins' bands the same at every k-point. None of the orders that were searched is one.", "The remaining notes are on the crystal's structure and ground state.", "The crystal's relaxation began in space group C2/m with 15 atoms in the primitive cell, and ended within 0.03 Å of the higher symmetry of space group P-3m1.", "The crystal lies 26 meV per atom above another structure of this formula, a measured one (COD 4124688) in space group Ia-3."]}}